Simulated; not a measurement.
{"formula": "TiCo3Ga2", "space_group": "P-3m1", "property": "plasma frequency and Fermi velocity", "method": {"name": "r²SCAN", "program": "The DFT code and BoltzTraP2 26.3.1", "known_error": "In our tests on 28 metals, its plasma frequencies missed the measured ones by 13% in the median and were mostly too high, most of all in the magnets Fe and FeSn, at 1.7 and 2.6 times the measured."}, "notes": ["BoltzTraP2 interpolated the bands from 523 irreducible k-points. The sums over the Fermi surface are at 300 K, without spin–orbit coupling, averaged over magnetic domains. The plasma frequency is Drude's, unscreened. All electrons are taken to have one mean free path λ, which isn't calculated. Correlations that make electrons heavier are left out.", "These are the figures of the magnetic order that is given, and can change much with that order.", "The remaining notes are on the crystal's structure and ground state.", "r²SCAN puts the magnetic metals Cr, Fe and Co too low in energy beside many of their compounds, so one that has been made can seem unstable, most of all where that element is among its competing phases.", "r²SCAN can give a metal moments that are too large, or that the real one lacks, and can choose the wrong order."], "caution": "The crystal's structure or ground state is in some doubt; see the notes after the results.", "structure": {"cell": {"a": 4.092, "c": 10.011}, "sites": [["Ti", "2d", "1/3", "2/3", 0.1683], ["Co", "2c", 0, 0, 0.2526], ["Co", "2d", "1/3", "2/3", 0.4182], ["Co", "2d", "1/3", "2/3", 0.9165], ["Ga", "1a", 0, 0, 0], ["Ga", "1b", 0, 0, 0.5], ["Ga", "2d", "1/3", "2/3", 0.669]], "relaxed_in": "r²SCAN", "starting_structure": "a calculated one from the Alexandria database"}, "values": {"plasma_frequency_eV": 2.94, "rms_fermi_velocity_1e5_m_per_s": 3.99, "resistivity_times_mean_free_path_1e-16_ohm_m2": 24.1, "lowest_plasma_frequency_eV": 2.56, "highest_plasma_frequency_eV": 3.11, "resistivity_times_mean_free_path_along_best_axis_1e-16_ohm_m2": 21.2, "resistivity_times_mean_free_path_along_worst_axis_1e-16_ohm_m2": 32.9}, "ground_state": {"method": "r²SCAN", "program": "dft", "energy_above_hull_meV_per_atom": 8, "magnetic_order": "antiferromagnetic"}, "notes_on_the_results": {"notes": ["The plasma frequency is 3.11 eV in the ab plane and 2.56 along c, with a root mean square of 2.94. On their own k-mesh, these sums have 0.25 states per eV and atom at the Fermi level.", "The resistivity times λ is 21.2 × 10⁻¹⁶ Ω m² in the ab plane and 32.9 along c, with a harmonic mean of 24.1.", "The remaining notes are on the crystal's structure and ground state.", "In its magnetic order, a distortion strains the crystal by up to 2.5% and shifts atoms by up to 0.02 Å, which is averaged out in the structure that is given."]}, "run_times": {"this_property": ["r²SCAN single point with band energies, 8 runs (24 atoms, 288 k-points, spin-polarised): from 55 s (bands at 80 k-points) to 2.1 min (bands at 262 k-points) on 16 vCPUs (AMD EPYC), summing to 12 min.", "BoltzTraP2, band interpolation and Boltzmann transport, 3 runs (24 atoms, 16 bands): from 3 s (80 irreducible k-points) to 4 s (523 irreducible k-points) on 4 vCPUs (Intel Xeon), summing to 10 s.", "Together these used 3.2 vCPU-hours."]}}